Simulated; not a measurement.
{"formula": "CuMn2O4", "space_group": "Imma", "property": "relaxed structure and formation energy", "method": {"name": "r²SCAN+U (U = 1.7 eV on Mn)", "program": "dft", "known_error": "On oxides and halides with a U in our tests, it missed measured formation enthalpies by 0.03 eV per atom and volumes by 1% on average. Its competing phases and elements may have used any of our builds. Put on one zero, their energies agreed within 0.13 meV per atom in nine of ten, but about one magnetic run in fifty ended in another state."}, "notes": ["A learned potential took the relaxation's first steps, and DFT finished it. No distortion of lower symmetry was looked for, except any that an order of spins or orbitals brings, so the crystal may be unstable against one.", "The hull is built from a list of measured and predicted phases of these elements, in the same method. Most of those were relaxed by a learned potential and then loosely by DFT, which in a few left the potential's cell as it was.", "The energies of the metals with a U, and of O₂, F₂ and Cl₂, each have a shift that is fitted to measured formation enthalpies.", "The states at the Fermi level are averaged over about 0.1 eV.", "A label such as Mn1 counts that element's sites, in the structure's order.", "The formation energy is relative to fcc Cu, Mn's fitted energy and O₂'s fitted energy.", "The relaxed crystal is itself among the listed phases, one from the Materials Project.", "r²SCAN binds monovalent Cu in oxides too weakly against divalent Cu and the metal, by about 0.1 eV for each Cu atom in our test against measurement. So it makes Cu₂O unstable against CuO and Cu, though the real one is stable.", "r²SCAN+U can choose the wrong magnetic order, or give one to a crystal that really has none."], "caution": "Some of these results are doubtful; see the notes after them.", "structure": {"cell": {"a": 5.783, "b": 5.784, "c": 8.786}, "sites": [["Cu", "4e", 0, 0.25, 0.617], ["Mn", "4a", 0, 0, 0], ["Mn", "4c", 0.25, 0.25, 0.25], ["O", "8h", 0, 0.0263, 0.2501], ["O", "8i", 0.2261, 0.25, 0.0244]], "relaxed_in": "r²SCAN+U (U = 1.7 eV on Mn)", "before_relaxation": {"source": "a calculated one from the Materials Project", "space_group": "C2/m", "cell": {"a": 10.611, "b": 5.913, "c": 5.884, "beta": 123.44}, "sites": [["Cu", "4i", 0.3769, 0, 0.6281], ["Mn", "2a", 0, 0, 0], ["Mn", "2c", 0, 0, 0.5], ["Mn", "4e", 0.25, 0.25, 0], ["O", "4i", 0.2377, 0, 0.7536], ["O", "4i", 0.2503, 0, 0.2181], ["O", "8j", 0.0105, 0.2246, 0.7603]]}}, "values": {"formation_energy_eV_per_atom": -1.654, "energy_above_hull_meV_per_atom": 29, "band_gap_eV": 0.0, "states_at_fermi_level_per_eV_per_atom": 0.09, "unenhanced_sommerfeld_coefficient_mJ_per_K2_per_mol_of_atoms": 0.21, "density_g_per_cm3": 5.37, "volume_Å3_per_atom": 10.5, "magnetic_order": "ferrimagnetic", "kind_of_order_is_decided_in_this_method": false, "net_moment_μB_per_formula_unit": 7.0, "dimensions_of_bonding": 3, "is_polar": false, "nearest_neighbours_Å": {"Mn–O": 1.94, "Cu–O": 1.98}, "neighbours": {"Cu": "4 O (2 at 1.98 and 2 at 2.01 Å) [CuO₄ tetrahedron, angles 104 to 111°]", "Mn1": "6 O (4 at 1.96 and 2 at 2.20 Å) [MnO₆ octahedron, uneven bonds, angles 81 to 99°]", "Mn2": "6 O (4 at 1.94 and 2 at 1.99 Å) [MnO₆ octahedron, angles 84 to 96°]", "O1": "3 Mn (2 at 1.94 and 1 at 2.20 Å) and 1 Cu at 1.98 Å", "O2": "3 Mn (2 at 1.96 and 1 at 1.99 Å) and 1 Cu at 2.01 Å"}, "shortest_distances_of_other_pairs_Å": {"Mn–Mn": 2.89, "Cu–Mn": 3.39, "Cu–Cu": 3.55}, "lowest_mixture_of_other_formulas": [{"formula": "Mn2O3", "space_group": "Pbca", "share_of_atoms": 0.714, "formation_energy_eV_per_atom": -2.018, "structure_is_from": "the Materials Project"}, {"formula": "CuO", "space_group": "C2/c", "share_of_atoms": 0.286, "formation_energy_eV_per_atom": -0.845, "structure_is_from": "the Materials Project"}], "energy_above_that_mixture_meV_per_atom": 29}, "measured": ["Measured on Mn2CuO4 (Fd-3m): density 5.01 g/cm³.", "Measured on Mn2CuO4 (Fd-3m): volume 10.25 Å³/atom (diffraction)."], "notes_on_the_results": {"notes": ["The crystal's relaxation began in space group C2/m with 14 atoms in the primitive cell, and ended within 0.03 Å of the higher symmetry of space group Imma.", "Through its 4 O, Cu shares corners with 12 Mn. Through its 6 O, each Mn shares edges with 6 Mn, and corners with 6 Cu.", "Another structure of this formula, one from the Materials Project in space group I4_1/amd, lies 4 meV per atom above the crystal, which counts as a tie, and has nearly the same volume.", "Occupations of the d shells' natural orbitals, out of 1 for each spin, with U = 1.7 eV on Mn: Mn1, majority 1.00, 0.99 × 2, 0.98, 0.54 and minority 0.23, 0.15, 0.08, 0.06, 0.05; Mn2, majority 0.99 × 3, 0.65, 0.58 and minority 0.28, 0.24, 0.10, 0.09 × 2.", "The electrons with a U may settle in several states, and this is the lowest that a search found in this cell.", "It has no gap, as the valence and conduction bands overlap, by at least 0.23 eV.", "The crystal comes out as a metal with its U, which suits insulators: a U favours moments, and an order of charges or orbitals that would open a gap can be missed."]}, "run_times": {"relaxation_and_ground_state": ["The learned potential PET-OMat, first guess at the structure, which DFT may not use (14 atoms): 7 s on 4 vCPUs (AMD EPYC).", "r²SCAN+U single point, 4 runs (14 atoms, spin-polarised): from 30 s to 52 s (both of those: 5×5×5 k-mesh, light settings) on 4 vCPUs (AMD EPYC), summing to 2.9 min.", "r²SCAN+U search for the lowest filling of the orbitals, 2 runs (14 atoms, 16 k-points, spin-polarised, light settings): 11 to 16 s each on 4 vCPUs (AMD EPYC).", "r²SCAN+U single point, 16 runs (14 atoms, spin-polarised): from 5 s (48 k-points, light settings) to 23 s (4×4×4 k-mesh) on 4 vCPUs (AMD EPYC), summing to 4.6 min.", "r²SCAN+U single point, 10 runs (spin-polarised): from 10 s (14 atoms, 5×5×5 k-mesh, light settings) to 35 s (14 atoms, 576 k-points) on 16 vCPUs, summing to 3.3 min.", "r²SCAN+U relaxation, 3 runs (14 atoms, 245 k-points, spin-polarised): from 32 s (8 steps) to 48 s (13 steps) on 16 vCPUs (AMD EPYC), summing to 2.1 min.", "r²SCAN+U single point with band energies, 5 runs (14 atoms, 576 k-points, spin-polarised): from 24 s (bands at 11 k-points) to 59 s (bands at 407 k-points) on 16 vCPUs (Intel Xeon), summing to 3.3 min.", "Together these used 2.8 vCPU-hours."]}}